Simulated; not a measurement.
{"formula": "Ca2CrNbO6", "space_group": "P2_1/c", "property": "surface energy and band edges", "of": {"face": "(1 0 -1)", "termination": "2 O, with O at 0.66 Å beneath it as cut"}, "method": {"name": "r²SCAN+U (U = 1 eV on Cr) on a slab, with HSE06 for the band edges that are marked so", "program": "dft", "known_error": "Magnets with a gap are untested, and on ten faces of other crystals ionisation energies were on average 0.8 eV too low in r²SCAN and 0.4 eV off in HSE06, and up to 1.7 and 1.1 too low. No slab in those tests had a U."}, "notes": ["The slab was started in the crystal's magnetic order, and no other was tried at the face.", "The band edges are the crystal's own, and leave out the face's states in the gap.", "The moments are sizes, for each element's outermost atoms, however deep those lie. Each is within a sphere whose radius is about 0.4 of its atom's shortest bond, so a change in that bond at the face changes the value by that alone.", "The cut breaks 14.1 Ca–O (2.34 to 2.60 Å), 4.7 Cr–O (1.99 Å) and 4.7 Nb–O (1.98 Å) bonds per nm², for the two new faces together.", "With a U, the d or f electrons at a face may have several states, and no other was sought.", "The slab is bare and stoichiometric. A learned potential (PET-OMat) chose its cut and starting positions, from which r²SCAN+U relaxed it, with its middle held. A reconstruction may have been missed.", "The remaining notes are on the crystal's structure and ground state.", "In our tests on oxides, the gap in r²SCAN with a U missed measured ones by 0.5 eV on average, and was about as often too wide as too narrow.", "r²SCAN+U can choose the wrong magnetic order, or give one to a crystal that really has none."], "structure": {"cell": {"a": 5.403, "b": 5.518, "c": 9.39, "beta": 124.93}, "sites": [["Ca", "4e", 0.2382, 0.0462, 0.7486], ["Cr", "2a", 0, 0, 0], ["Nb", "2d", 0.5, 0, 0.5], ["O", "4e", 0.1634, 0.2069, 0.4573], ["O", "4e", 0.2494, 0.7084, 0.4551], ["O", "4e", 0.3339, 0.0234, 0.25]], "relaxed_in": "r²SCAN+U (U = 1 eV on Cr)", "starting_structure": "a calculated one from the Open Quantum Materials Database", "slab": {"atoms": 60, "thickness_A": 16.2, "surface_cell": {"a": 5.52, "b": 7.7, "gamma": 90.0}}}, "values": {"surface_energy_J_per_m2": 1.53, "ionisation_energy_eV": 5.45, "electron_affinity_eV": 2.99, "ionisation_energy_hse06_eV": 6.34, "electron_affinity_hse06_eV": 2.66, "gap_at_face_eV": 1.79, "filled_surface_states_above_valence_top_eV": 0.43, "empty_surface_states_below_conduction_bottom_eV": 0.24, "tensile_surface_stress_averaged_over_directions_N_per_m": 2.0, "outer_atoms_move_out_from_slab_middle_A": {"O": -0.22}, "moment_within_spheres_of_topmost_atoms_μB": {"Cr": 2.22}, "their_moment_within_spheres_in_the_crystal_μB": {"Cr": 2.39}}, "ground_state": {"method": "r²SCAN+U", "program": "dft", "energy_above_hull_meV_per_atom": 0, "magnetic_order": "antiferromagnetic"}, "run_times": {"this_property": ["The learned potential PET-OMat, first guess at the structure, which DFT may not use (20 atoms): 12 s on 4 vCPUs (AMD EPYC).", "The learned potential PET-OMat, screening and relaxations of candidate slabs, 3 runs (at most 96 atoms): from 1.8 min (1 face) to 4.7 min (14 faces) on 16 vCPUs (AMD EPYC), summing to 8.3 min.", "r²SCAN+U single point, 13 runs (spin-polarised): from 9 s (20 atoms, 60 k-points) to 82 s (60 atoms, 16 k-points, cell with vacuum) on 16 vCPUs (AMD EPYC), summing to 8.5 min.", "r²SCAN+U relaxation in a fixed cell, 6 runs (9 k-points, spin-polarised, cell with vacuum): from 38 s (40 atoms, 5 steps) to 87 s (60 atoms, 6 steps) on 16 vCPUs (AMD EPYC), summing to 6.5 min.", "r²SCAN+U single point with band energies, 4 runs (spin-polarised): from 11 s (20 atoms, 36 k-points, bands at 1 k-point) to 3.0 min (60 atoms, 12 k-points, bands at 29 k-points, cell with vacuum) on 16 vCPUs (AMD EPYC), summing to 8.9 min.", "HSE06 single point with band energies (20 atoms, 36 k-points, bands at 6 k-points, spin-polarised): 53 s on 16 vCPUs (AMD EPYC).", "HSE06 single point, 3 runs (40 atoms, spin-polarised, cell with vacuum): from 2.1 min (9 k-points) to 2.5 min (6 k-points) on 16 vCPUs (AMD EPYC), summing to 7.0 min.", "Together these used 11 vCPU-hours.", "These runs were for 3 cuts of its faces together."]}}